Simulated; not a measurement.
{"formula": "CaFeF5", "space_group": "P2_1/c", "property": "band gap", "method": {"name": "HSE06, without phonons or spin–orbit coupling", "program": "dft", "known_error": "In our tests on 44 magnetic insulators of 3d metals, HSE06 missed the measured gap, mostly an edge of absorption, by 0.7 eV on average, and was usually too wide."}, "notes": ["Excitations within a partly filled d shell can absorb light far below this gap.", "Coordinates of k are in the reciprocal axes of the conventional cell.", "The remaining notes are on the crystal's structure and ground state.", "r²SCAN+U can choose the wrong magnetic order, or give one to a crystal that really has none."], "caution": "The crystal's structure or ground state is in some doubt; see the notes after the results.", "values": {"band_gap_eV": 5.1, "gap_type": "indirect, but nearly direct", "valence_top_at": "Γ", "conduction_bottom_at": "zone-boundary point k = (0.5, 0, −0.5)", "least_direct_gap_eV": 5.11, "least_direct_gap_at": "zone-boundary point k = (0.5, 0, 0)", "sizes_of_the_largest_moments_within_atomic_spheres_μB": {"Fe": 4.07, "F": 0.12}}, "structure": {"cell": {"a": 5.494, "b": 10.118, "c": 7.601, "beta": 109.8}, "sites": [["Ca", "4e", 0.0308, 0.02, 0.2549], ["Fe", "4e", 0.3934, 0.2457, 0.6], ["F", "4e", 0.104, 0.1196, 0.5551], ["F", "4e", 0.1434, 0.1117, 1.0036], ["F", "4e", 0.3254, 0.64, 0.3615], ["F", "4e", 0.3467, 0.2023, 0.3371], ["F", "4e", 0.3867, 0.6004, 0.8089]], "relaxed_in": "r²SCAN+U (U = 2.5 eV on Fe)", "starting_structure": "a calculated one from the Open Quantum Materials Database"}, "ground_state": {"method": "r²SCAN+U", "program": "dft", "energy_above_hull_meV_per_atom": 15, "band_gap_eV": 3.75, "magnetic_order": "antiferromagnetic"}, "notes_on_the_results": {"notes": ["The remaining notes are on the crystal's structure and ground state.", "The crystal's relaxation moved far from the starting structure."]}, "run_times": {"this_property": ["HSE06 single point with band energies (28 atoms, 12 k-points, bands at 8 k-points, spin-polarised): 76 s on 16 vCPUs (AMD EPYC)."]}}